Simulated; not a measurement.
{"formula": "MgCdPdO4", "space_group": "Imma", "property": "relaxed structure and formation energy", "method": {"name": "r²SCAN", "program": "dft", "known_error": "On oxides and halides in our tests, it missed measured formation enthalpies by 0.07 eV per atom and volumes by 1% on average. Its competing phases and elements may have used any of our builds. Put on one zero, their energies agreed within 0.13 meV per atom in nine of ten, but about one magnetic run in fifty ended in another state."}, "notes": ["A learned potential took the relaxation's first steps, and DFT finished it. No distortion of lower symmetry was looked for, except any that an order of spins or orbitals brings, so the crystal may be unstable against one.", "The hull is built from a list of measured and predicted phases of these elements, in the same method. Most of those were relaxed by a learned potential and then loosely by DFT, which in a few left the potential's cell as it was.", "In our tests the cohesive energies of 22 transition metals missed by 0.4 eV per atom on average, and a compound carries its elements' errors in proportion.", "A label such as O1 counts that element's sites, in the structure's order.", "Our list of phases has no other structure of this formula, so none was compared.", "The gap of an oxide of Zn, Cd, In or tetravalent Sn in r²SCAN is often half the real one."], "structure": {"cell": {"a": 6.103, "b": 6.235, "c": 8.828}, "sites": [["Mg", "4c", 0.25, 0.25, 0.25], ["Cd", "4e", 0, 0.25, 0.6446], ["Pd", "4a", 0, 0, 0], ["O", "8h", 0, 0.0341, 0.2267], ["O", "8i", 0.2129, 0.25, 0.0091]], "relaxed_in": "r²SCAN", "before_relaxation": {"source": "a guess, made by putting other elements into another crystal's structure, and relaxing or resizing it with learned potentials", "space_group": "Imma", "cell": {"a": 6.132, "b": 6.237, "c": 8.766}, "sites": [["Mg", "4c", 0.25, 0.25, 0.25], ["Cd", "4e", 0, 0.25, 0.6433], ["Pd", "4a", 0, 0, 0], ["O", "8h", 0, 0.0343, 0.2279], ["O", "8i", 0.2128, 0.25, 0.0075]]}}, "values": {"formation_energy_eV_per_atom": -1.463, "energy_above_hull_meV_per_atom": 5, "cohesive_energy_eV_per_atom": 4.07, "band_gap_eV": 1.09, "gap_is_direct": false, "least_direct_gap_eV": 1.16, "density_g_per_cm3": 6.07, "volume_Å3_per_atom": 12.0, "magnetic_order": "none", "dimensions_of_bonding": 3, "is_polar": false, "nearest_neighbours_Å": {"Pd–O": 2.01, "Mg–O": 2.05, "Cd–O": 2.1}, "neighbours": {"Mg": "6 O (4 at 2.05 and 2 at 2.14 Å) [MgO₆ octahedron, angles 80 to 100°]", "Cd": "4 O (2 at 2.10 and 2 at 2.22 Å) [CdO₄ tetrahedron, angles 105 to 115°]", "Pd": "6 O (2 at 2.01 and 4 at 2.03 Å) [PdO₆ octahedron, angles 80 to 100°]", "O1": "1 Pd at 2.01 Å, 2 Mg at 2.05 Å and 1 Cd at 2.10 Å", "O2": "2 Pd at 2.03 Å, 1 Mg at 2.14 Å and 1 Cd at 2.22 Å"}, "shortest_distances_of_other_pairs_Å": {"Mg–Mg": 3.05, "Mg–Pd": 3.1, "Pd–Pd": 3.12, "Cd–Pd": 3.5, "Cd–Cd": 3.57, "Mg–Cd": 3.59}, "lowest_mixture_of_other_formulas": [{"formula": "Cd2PdO4", "space_group": "Pbam", "share_of_atoms": 0.5, "formation_energy_eV_per_atom": -0.984, "structure_is_by_analogy": true}, {"formula": "Mg2PdO4", "space_group": "Cmmm", "share_of_atoms": 0.5, "formation_energy_eV_per_atom": -1.952, "structure_is_by_analogy": true}], "energy_above_that_mixture_meV_per_atom": 5}, "notes_on_the_results": {"notes": ["Through its 6 O, Mg shares edges with 2 Mg and 4 Pd, and corners with 6 Cd. Through its 4 O, Cd shares corners with 6 Mg and 6 Pd. Through its 6 O, Pd shares edges with 4 Mg and 2 Pd, and corners with 6 Cd.", "The formation energy is relative to hcp Mg, hcp Cd, fcc Pd (ferromagnetic in r²SCAN, unlike the real metal; the moments lower that metal by about 10 meV per Pd atom) and O₂ molecules.", "The relaxed crystal is itself among the listed phases, one built by analogy with a form of MgZnPdO₄.", "No moments survive from a start with parallel spins.", "The band gap is indirect, from a point near k = (0, 0, 0.44) to the zone-boundary point k = (0, 0, 1). The least direct gap lies at the zone-boundary point k = (0, 0, 1). Here k is in the reciprocal axes of the conventional cell."]}, "run_times": {"relaxation_and_ground_state": ["The learned potential PET-MAD, first guess at the structure, which DFT may not use (14 atoms): 11 s on 4 vCPUs (AMD EPYC).", "r²SCAN single point, 2 runs (14 atoms): 19 s (6×6×6 k-mesh) and 24 s (4×4×4 k-mesh, spin-polarised) on 4 vCPUs (Intel Xeon).", "r²SCAN relaxation (14 atoms, 4×4×4 k-mesh, 6 steps): 14 s on 4 vCPUs (AMD EPYC).", "r²SCAN single point with band energies, 3 runs (14 atoms, 4×4×4 k-mesh): from 5 s (bands at 10 k-points) to 9 s (bands at 21 k-points) on 4 vCPUs, summing to 22 s.", "Together these used 6.0 vCPU-minutes."]}}